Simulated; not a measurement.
{"subject": "A step of wet etching: the Ti–O bond of Ti(OH)F₂–OTi(OH)₃, attacked in water by H₂O₂, keeping its O–O bond, with 3 further water molecules", "context": "The cluster is a free molecule that stands for one site of TiO₂, with no lattice to hold it. A metal starts with at most four neighbours here, fewer than it has in many solids, and so may react far more easily than its film. Its levels include its uptake of water, which is taken to be fast, so they aren't like for like with a nonmetal's. It can take up only the case's own few waters, which it shares with any second metal, so it may still have too few. The etchant is met in peroxide baths. Clusters and etchants are crossed systematically, so this needn't be a workable etch, and one step's rate isn't a film's etch rate.", "cluster_smiles": "[OH][Ti]([OH])([OH])[O:2][Ti:1]([OH])([F])[F]", "etchant_smiles": "[OH:3]O", "numbered_atoms": "1 is the centre, 2 leaves it, and 3 or an atom like it attacks. Protons on N, O, S and halogens are free to move, so the names are of the starting forms.", "total_charge": 0, "method": {"search": "A learned potential (OrbMol-v2), with a correction for the solvent that we fitted to DFT, searched at random for the complexes, intermediates and saddles, with protons passing directly or by way of the other molecules. It kept only paths on which the named etchant breaks the named bond, though a water may bind the centre too, and which leave the cluster's other bonds whole. So an attack by another of the molecules, on another bond or on a capping group may be faster. It also left out structures with a further bridge to a metal, which can be much lower. Most of that search ran on a quicker network that we taught to copy the potential, which then refined the lowest. A second search tried more of the waters on each metal, and other ways of sharing them and their protons, at the minima and saddles of the likelier paths, and a third did so again at those that then seemed to decide the barrier. DFT converged those that seemed clearly lower, and ωB97M-V chose among them. B3LYP-D4 binds each of a metal's ligands about 10 kJ/mol more weakly than ωB97M-V. That, and its liking for H₃O⁺, were then allowed for in choosing those forms, the paths and the side wells. All structures are closed shells, so no path by way of radicals, or of the solid's own electrons and holes, was searched.", "structures_and_vibrations": "B3LYP-D4 in PySCF, in a C-PCM continuum of water with SMD's radii (but at least 2 Å for metals), then converged the lowest candidates, followed each saddle downhill to both its ends by relaxations in short steps, and gave the vibrations, by differences of its forces. Its basis is def2-SVP on H to F, and def2-TZVP on heavier atoms without the main groups' f functions, with diffuse functions on N, chalcogens and halogens. Every structure, vibration and energy here is from DFT or beyond. ", "energies": "Final energies are single points by PySCF, in the def2-TZVPD basis with density fitting, in SMD's continuum of water at 25 °C, with SMD18's radii for Br and I and at least 2 Å for each metal. Elements past Kr have def2's scalar-relativistic core potentials, and there is no other relativity, no spin–orbit coupling and no counterpoise correction. The second continuum is C-PCM, with 1.2 times the van der Waals radii (1.32 Å for H, and at least 2.4 Å for metals) and no surface tensions. The values in a vacuum are on the same structures. There most ions with two or more negative charges don't bind their last electrons, which only the basis holds in. CCSD(T) is a composite estimate of its basis limit in a vacuum, with ωB97M-V's solvation energy added: Hartree–Fock in quadruple zeta, MP2's correlation extrapolated from triple and quadruple zeta (both by PySCF), and Psi4's DLPNO-CCSD(T) less its local MP2 in triple zeta, with its normal cut-offs, but for a tight one on pairs and looser ones on triples. The bases are jun-cc-pV(n+d)Z for H, B to F and Al to Cl, cc-pwCVnZ for the d block, and aug-cc-pwCVnZ less its highest diffuse shell for the heavier p block, with core potentials from Cu on. The d block's outer cores and the heavier p block's d shells are correlated, and other cores are frozen. On 14 small reactions of ours, the local approximation was 0.014 eV (0.6% of their mean size) from canonical CCSD(T) on average, and at most 0.04 eV (3%), and bound every complex a little too weakly.", "charges_and_bond_orders": "Charges, Wiberg's bond orders (both in intrinsic atomic orbitals) and frontier levels are ωB97M-V's in SMD. Atoms are numbered by their lines in that point's own structure, and angles are in degrees.", "free_energies": "A free energy adds to each method's energy the zero-point and thermal terms of a rigid rotor and harmonic oscillator, with Grimme's free-rotor entropy for soft modes, at 1 mol/L. Each state is the lowest arrangement that was found for it, with no symmetry number or entropy of conformers, so values are for one bond. Changes of conformer and of hydrogen bonds, the moves of protons away from an intermediate's centre or within the reactants' and products' complexes, and a metal's uptake of water are all taken to be fast.", "barriers_and_rates": "The barrier is the largest rise in free energy along the path, from the separate reactants, their complex, or any intermediate that is reached before that rise's top. B3LYP-D4, with estimated thermal terms, judges which minima off the path are so reached. But where such a minimum seemed deep enough to raise the barrier, and its way in lay within about 30 kJ/mol of that top, ωB97M-V at 25 °C settles it for all methods. Every method's barrier is along the path that is lowest by ωB97M-V, which needn't be its own lowest. Rates are Eyring's, with no tunnelling or recrossing. The continuum is that of pure water at 25 °C at every temperature, which is a rough stand-in for a hot or concentrated bath, and its own entropy is counted in the energy. Bringing molecules together costs a gas's entropy here, so a barrier from the separate reactants probably grows too fast with temperature, by roughly 15 kJ/mol in 100 K, and these rates give no reliable activation energy."}, "known_errors": "These calculations missed their check against measurements, in every method. On 31 measured rates of molecules in water, ωB97M-V's barriers are 13 kJ/mol (17%) off on average, which is over a hundredfold in rate. It orders 49 of 53 clearly different pairs of molecules' rates rightly, but its differences are about as far off as the measured ones are large. Against 19 etch rates of Si, Ge and their compounds, each taken as one site's barrier, it's 27 kJ/mol (30%) off, and orders only 16 of 21 clear pairs rightly, so it doesn't predict selectivities. Its 22 activation energies are 30 kJ/mol (51%) too low on average. No molecule tested an oxidation, fluoride's attack on Si, or any bond of Si or Ge but Si–O, and nothing tested HfO₂, ZrO₂, a low-k film or any III–V compound but AlN. For metals, ωB97M-V's barriers are 15 kJ/mol (29%) too low on average for eight exchanges on dissolved Al and Ga. Against nine etch rates of metals' oxides they are 44 (54%) too low, and order only 8 of 14 clear pairs rightly. In our own tests, three new searches in place of the one, with an earlier and less thorough way of following them up, moved 102 barriers by 4 kJ/mol (6%) on average, 13 of them by over 10, and by at most 26. Converging and vibrating the structures again in a triple-zeta basis on every atom moved 21 smaller cases' barriers by 1.2 kJ/mol (1.4%) on average, and by at most 4. The forces leave out the grid's response. Adding it, on a finer grid, moved 34 structures' free energies by 0.3 kJ/mol on average (0.4% of a typical barrier), and by at most 3.", "separate_reactants": {"about": "The zero of every level is the cluster alone at 1 mol/L, and the etchant together with its waters at 1 mol/L, each in the continuum. Its metal has taken up no more water there, so the other levels include any that it then binds.", "cluster": {"centre": "Ti6", "centre's_charge": 1.63, "centre's_neighbours": [{"atoms": "Ti6–O5", "group": "O(Ti), which leaves", "length_ang": 1.766, "bond_order": 1.11, "charge": -0.73, "hydrogen_bonds_accepted": 0}, {"atoms": "Ti6–O7", "group": "OH", "length_ang": 1.796, "bond_order": 1.04, "charge": -0.77, "hydrogen_bonds_accepted": 0, "angle_from_the_leaving_atom": 105}, {"atoms": "Ti6–F8", "group": "F", "length_ang": 1.804, "bond_order": 0.77, "charge": -0.52, "hydrogen_bonds_accepted": 0, "angle_from_the_leaving_atom": 111}, {"atoms": "Ti6–F9", "group": "F", "length_ang": 1.804, "bond_order": 0.77, "charge": -0.52, "hydrogen_bonds_accepted": 0, "angle_from_the_leaving_atom": 110}], "highest_filled_eV": -11.644, "lowest_empty_eV": 0.278}, "etchant_with_its_waters": {"molecules": "H₂O₂ + 3 H₂O", "highest_filled_eV": -10.452}}, "mechanism": "binding first: the metal takes a new group, beside its waters or in place of one, and the bond breaks afterwards", "lowest_path_found": [{"point": "the reactants' complex", "molecules": "Ti₂H₁₀O₈F₂ + H₂O₂", "free_energy_at_25_C_kJ_per_mol": {"ωB97M-V": -23.0, "PBE0-D3(BJ)": -8.7, "r²SCAN-D4": -28.8, "LC-ωPBE-D3(BJ)": -11.8, "ωB97M-V in C-PCM": -37.9}, "energy_without_thermal_terms_by_ωB97M-V_kJ_per_mol": -99.9, "centre": "Ti6", "centre's_charge": 1.57, "centre's_neighbours": [{"atoms": "Ti6–O5", "group": "O(Ti), which leaves", "length_ang": 1.852, "bond_order": 0.85, "charge": -0.7, "hydrogen_bonds_accepted": 0}, {"atoms": "Ti6–O4", "group": "OH₂", "length_ang": 2.182, "bond_order": 0.3, "charge": -0.72, "hydrogen_bonds_accepted": 0, "angle_from_the_leaving_atom": 84}, {"atoms": "Ti6–O7", "group": "OH", "length_ang": 1.855, "bond_order": 0.89, "charge": -0.76, "hydrogen_bonds_accepted": 1, "angle_from_the_leaving_atom": 95}, {"atoms": "Ti6–F8", "group": "F", "length_ang": 1.826, "bond_order": 0.76, "charge": -0.52, "hydrogen_bonds_accepted": 0, "angle_from_the_leaving_atom": 98}, {"atoms": "Ti6–F9", "group": "F", "length_ang": 1.863, "bond_order": 0.66, "charge": -0.57, "hydrogen_bonds_accepted": 0, "angle_from_the_leaving_atom": 161}, {"atoms": "Ti6–O14", "group": "OH₂", "length_ang": 2.191, "bond_order": 0.29, "charge": -0.73, "hydrogen_bonds_accepted": 0, "angle_from_the_leaving_atom": 85}]}, {"point": "saddle 1", "what": "Between the two ends of its descents, Ti6–O11 forms.", "unstable_mode_per_cm": "68i", "that_mode_mostly_changes": ["Ti6–O11"], "free_energy_at_25_C_kJ_per_mol": {"ωB97M-V": -3.2, "PBE0-D3(BJ)": 12.8, "r²SCAN-D4": -8.9, "LC-ωPBE-D3(BJ)": 6.4, "ωB97M-V in C-PCM": -13.7}, "energy_without_thermal_terms_by_ωB97M-V_kJ_per_mol": -76.4, "centre": "Ti6", "centre's_charge": 1.57, "centre's_neighbours": [{"atoms": "Ti6–O5", "group": "O(Ti), which leaves", "length_ang": 1.884, "bond_order": 0.75, "charge": -0.71, "hydrogen_bonds_accepted": 0}, {"atoms": "Ti6–O7", "group": "OH", "length_ang": 1.818, "bond_order": 1.0, "charge": -0.77, "hydrogen_bonds_accepted": 0, "angle_from_the_leaving_atom": 98}, {"atoms": "Ti6–F8", "group": "F", "length_ang": 1.844, "bond_order": 0.7, "charge": -0.56, "hydrogen_bonds_accepted": 0, "angle_from_the_leaving_atom": 91}, {"atoms": "Ti6–F9", "group": "F", "length_ang": 1.873, "bond_order": 0.65, "charge": -0.58, "hydrogen_bonds_accepted": 0, "angle_from_the_leaving_atom": 166}, {"atoms": "Ti6–O11", "group": "OH(O)", "length_ang": 3.161, "bond_order": 0.04, "charge": -0.42, "hydrogen_bonds_accepted": 0, "angle_from_the_leaving_atom": 74}, {"atoms": "Ti6–O14", "group": "OH", "length_ang": 1.957, "bond_order": 0.6, "charge": -0.81, "hydrogen_bonds_accepted": 2, "angle_from_the_leaving_atom": 85}]}, {"point": "intermediate 1", "what": "an intermediate with the bond whole, and a new group other than water on the metal", "molecules": "Ti₂H₁₂O₁₀F₂", "free_energy_at_25_C_kJ_per_mol": {"ωB97M-V": -18.5, "PBE0-D3(BJ)": 2.3, "r²SCAN-D4": -24.0, "LC-ωPBE-D3(BJ)": -6.8, "ωB97M-V in C-PCM": -35.6}, "energy_without_thermal_terms_by_ωB97M-V_kJ_per_mol": -90.3, "centre": "Ti6", "centre's_charge": 1.53, "centre's_neighbours": [{"atoms": "Ti6–O5", "group": "O(Ti), which leaves", "length_ang": 1.738, "bond_order": 1.31, "charge": -0.7, "hydrogen_bonds_accepted": 0}, {"atoms": "Ti6–O7", "group": "OH", "length_ang": 1.935, "bond_order": 0.65, "charge": -0.82, "hydrogen_bonds_accepted": 2, "angle_from_the_leaving_atom": 96}, {"atoms": "Ti6–F8", "group": "F", "length_ang": 1.854, "bond_order": 0.68, "charge": -0.57, "hydrogen_bonds_accepted": 0, "angle_from_the_leaving_atom": 101}, {"atoms": "Ti6–F9", "group": "F", "length_ang": 1.82, "bond_order": 0.76, "charge": -0.52, "hydrogen_bonds_accepted": 0, "angle_from_the_leaving_atom": 104}, {"atoms": "Ti6–O11", "group": "OH(O)", "length_ang": 2.389, "bond_order": 0.21, "charge": -0.41, "hydrogen_bonds_accepted": 0, "angle_from_the_leaving_atom": 86}, {"atoms": "Ti6–O13", "group": "OH₂", "length_ang": 2.359, "bond_order": 0.2, "charge": -0.74, "hydrogen_bonds_accepted": 0, "angle_from_the_leaving_atom": 166}]}, {"point": "saddle 2", "what": "Between the two ends of its descents, H20 moves from O11 to O3.", "unstable_mode_per_cm": "617i", "that_mode_mostly_changes": ["O3–H20", "O11–H20"], "free_energy_at_25_C_kJ_per_mol": {"ωB97M-V": -18.3, "PBE0-D3(BJ)": -2.1, "r²SCAN-D4": -33.6, "LC-ωPBE-D3(BJ)": -8.2, "ωB97M-V in C-PCM": -30.2}, "energy_without_thermal_terms_by_ωB97M-V_kJ_per_mol": -88.9, "centre": "Ti6", "centre's_charge": 1.54, "centre's_neighbours": [{"atoms": "Ti6–O5", "group": "O(Ti), which leaves", "length_ang": 1.781, "bond_order": 1.11, "charge": -0.68, "hydrogen_bonds_accepted": 0}, {"atoms": "Ti6–O7", "group": "OH", "length_ang": 1.942, "bond_order": 0.64, "charge": -0.82, "hydrogen_bonds_accepted": 2, "angle_from_the_leaving_atom": 97}, {"atoms": "Ti6–F8", "group": "F", "length_ang": 1.859, "bond_order": 0.68, "charge": -0.56, "hydrogen_bonds_accepted": 0, "angle_from_the_leaving_atom": 99}, {"atoms": "Ti6–F9", "group": "F", "length_ang": 1.835, "bond_order": 0.73, "charge": -0.54, "hydrogen_bonds_accepted": 0, "angle_from_the_leaving_atom": 102}, {"atoms": "Ti6–O11", "group": "OH(O)", "length_ang": 2.138, "bond_order": 0.36, "charge": -0.44, "hydrogen_bonds_accepted": 0, "angle_from_the_leaving_atom": 88}, {"atoms": "Ti6–O13", "group": "OH₂", "length_ang": 2.26, "bond_order": 0.23, "charge": -0.72, "hydrogen_bonds_accepted": 0, "angle_from_the_leaving_atom": 171}], "other_changing_bonds": [{"atoms": "O3–H20", "length_ang": 1.23, "bond_order": 0.4}, {"atoms": "O11–H20", "length_ang": 1.185, "bond_order": 0.44}]}, {"point": "intermediate 2", "what": "an intermediate with the bond whole, and a new group other than water on the metal", "molecules": "Ti₂H₁₂O₁₀F₂", "free_energy_at_25_C_kJ_per_mol": {"ωB97M-V": -39.7, "PBE0-D3(BJ)": -19.7, "r²SCAN-D4": -57.5, "LC-ωPBE-D3(BJ)": -27.1, "ωB97M-V in C-PCM": -52.8}, "energy_without_thermal_terms_by_ωB97M-V_kJ_per_mol": -113.0, "centre": "Ti6", "centre's_charge": 1.52, "centre's_neighbours": [{"atoms": "Ti6–O5", "group": "O(Ti), which leaves", "length_ang": 1.885, "bond_order": 0.76, "charge": -0.72, "hydrogen_bonds_accepted": 0}, {"atoms": "Ti6–O7", "group": "OH₂", "length_ang": 2.25, "bond_order": 0.26, "charge": -0.71, "hydrogen_bonds_accepted": 0, "angle_from_the_leaving_atom": 87}, {"atoms": "Ti6–F8", "group": "F", "length_ang": 1.867, "bond_order": 0.65, "charge": -0.58, "hydrogen_bonds_accepted": 0, "angle_from_the_leaving_atom": 162}, {"atoms": "Ti6–F9", "group": "F", "length_ang": 1.866, "bond_order": 0.67, "charge": -0.57, "hydrogen_bonds_accepted": 0, "angle_from_the_leaving_atom": 97}, {"atoms": "Ti6–O10", "group": "O(O)", "length_ang": 1.894, "bond_order": 0.77, "charge": -0.43, "hydrogen_bonds_accepted": 0, "angle_from_the_leaving_atom": 96}, {"atoms": "Ti6–O11", "group": "OH(O)", "length_ang": 2.061, "bond_order": 0.42, "charge": -0.39, "hydrogen_bonds_accepted": 0, "angle_from_the_leaving_atom": 92}, {"atoms": "Ti6–O12", "group": "OH₂", "length_ang": 2.208, "bond_order": 0.29, "charge": -0.73, "hydrogen_bonds_accepted": 0, "angle_from_the_leaving_atom": 82}], "imaginary_modes_counted_as_real_per_cm": ["48i"]}, {"point": "saddle 3", "what": "Between the two ends of its descents, Ti6–O11 goes from 2.07 to 1.90 Å, H20 moves from O12 to O1 and H21 moves from O11 to O12.", "unstable_mode_per_cm": "450i", "that_mode_mostly_changes": ["O11–H21", "O12–H21"], "free_energy_at_25_C_kJ_per_mol": {"ωB97M-V": -28.7, "PBE0-D3(BJ)": -19.0, "r²SCAN-D4": -50.9, "LC-ωPBE-D3(BJ)": -19.9, "ωB97M-V in C-PCM": -41.0}, "energy_without_thermal_terms_by_ωB97M-V_kJ_per_mol": -95.9, "centre": "Ti6", "centre's_charge": 1.52, "centre's_neighbours": [{"atoms": "Ti6–O5", "group": "O(Ti), which leaves", "length_ang": 1.759, "bond_order": 1.2, "charge": -0.72, "hydrogen_bonds_accepted": 0}, {"atoms": "Ti6–F8", "group": "F", "length_ang": 1.851, "bond_order": 0.68, "charge": -0.57, "hydrogen_bonds_accepted": 0, "angle_from_the_leaving_atom": 100}, {"atoms": "Ti6–F9", "group": "F", "length_ang": 1.885, "bond_order": 0.59, "charge": -0.57, "hydrogen_bonds_accepted": 1, "angle_from_the_leaving_atom": 95}, {"atoms": "Ti6–O10", "group": "O(O)", "length_ang": 1.926, "bond_order": 0.63, "charge": -0.48, "hydrogen_bonds_accepted": 2, "angle_from_the_leaving_atom": 100}, {"atoms": "Ti6–O11", "group": "O(O)", "length_ang": 1.983, "bond_order": 0.5, "charge": -0.44, "hydrogen_bonds_accepted": 1, "angle_from_the_leaving_atom": 98}, {"atoms": "Ti6–O14", "group": "OH₂", "length_ang": 2.309, "bond_order": 0.2, "charge": -0.73, "hydrogen_bonds_accepted": 0, "angle_from_the_leaving_atom": 177}], "other_changing_bonds": [{"atoms": "O1–H20", "length_ang": 1.501, "bond_order": 0.2}, {"atoms": "O11–H21", "length_ang": 1.273, "bond_order": 0.36}, {"atoms": "O12–H20", "length_ang": 1.038, "bond_order": 0.63}, {"atoms": "O12–H21", "length_ang": 1.152, "bond_order": 0.47}]}, {"point": "intermediate 3", "what": "an intermediate with the bond whole, and a new group other than water on the metal", "molecules": "Ti₂H₁₀O₉F₂ + H₂O", "free_energy_at_25_C_kJ_per_mol": {"ωB97M-V": -55.3, "PBE0-D3(BJ)": -41.4, "r²SCAN-D4": -69.8, "LC-ωPBE-D3(BJ)": -45.8, "ωB97M-V in C-PCM": -67.4}, "energy_without_thermal_terms_by_ωB97M-V_kJ_per_mol": -135.7, "centre": "Ti6", "centre's_charge": 1.54, "centre's_neighbours": [{"atoms": "Ti6–O5", "group": "O(Ti), which leaves", "length_ang": 1.909, "bond_order": 0.68, "charge": -0.7, "hydrogen_bonds_accepted": 0}, {"atoms": "Ti6–F8", "group": "F", "length_ang": 1.853, "bond_order": 0.69, "charge": -0.56, "hydrogen_bonds_accepted": 0, "angle_from_the_leaving_atom": 150}, {"atoms": "Ti6–F9", "group": "F", "length_ang": 1.874, "bond_order": 0.64, "charge": -0.59, "hydrogen_bonds_accepted": 0, "angle_from_the_leaving_atom": 90}, {"atoms": "Ti6–O10", "group": "O(O)", "length_ang": 1.874, "bond_order": 0.77, "charge": -0.43, "hydrogen_bonds_accepted": 1, "angle_from_the_leaving_atom": 104}, {"atoms": "Ti6–O11", "group": "O(O)", "length_ang": 1.905, "bond_order": 0.68, "charge": -0.46, "hydrogen_bonds_accepted": 1, "angle_from_the_leaving_atom": 100}, {"atoms": "Ti6–O12", "group": "OH₂", "length_ang": 2.149, "bond_order": 0.32, "charge": -0.72, "hydrogen_bonds_accepted": 0, "angle_from_the_leaving_atom": 80}]}, {"point": "saddle 4", "what": "Between the two ends of its descents, Ti6–O5 breaks.", "unstable_mode_per_cm": "67i", "that_mode_mostly_changes": ["O5–Ti6"], "free_energy_at_25_C_kJ_per_mol": {"ωB97M-V": -17.0, "PBE0-D3(BJ)": 3.1, "r²SCAN-D4": -28.2, "LC-ωPBE-D3(BJ)": -8.6, "ωB97M-V in C-PCM": -25.5}, "energy_without_thermal_terms_by_ωB97M-V_kJ_per_mol": -94.7, "centre": "Ti6", "centre's_charge": 1.52, "centre's_neighbours": [{"atoms": "Ti6–O5", "group": "O(Ti), which leaves", "length_ang": 2.872, "bond_order": 0.07, "charge": -0.69, "hydrogen_bonds_accepted": 1}, {"atoms": "Ti6–O7", "group": "OH₂", "length_ang": 2.148, "bond_order": 0.32, "charge": -0.72, "hydrogen_bonds_accepted": 0, "angle_from_the_leaving_atom": 60}, {"atoms": "Ti6–F8", "group": "F", "length_ang": 1.832, "bond_order": 0.71, "charge": -0.55, "hydrogen_bonds_accepted": 0, "angle_from_the_leaving_atom": 74}, {"atoms": "Ti6–F9", "group": "F", "length_ang": 1.876, "bond_order": 0.6, "charge": -0.56, "hydrogen_bonds_accepted": 1, "angle_from_the_leaving_atom": 75}, {"atoms": "Ti6–O10", "group": "O(O)", "length_ang": 1.847, "bond_order": 0.88, "charge": -0.42, "hydrogen_bonds_accepted": 0, "angle_from_the_leaving_atom": 144}, {"atoms": "Ti6–O11", "group": "O(O)", "length_ang": 1.847, "bond_order": 0.88, "charge": -0.41, "hydrogen_bonds_accepted": 0, "angle_from_the_leaving_atom": 170}, {"atoms": "Ti6–O14", "group": "OH₂", "length_ang": 2.107, "bond_order": 0.36, "charge": -0.72, "hydrogen_bonds_accepted": 0, "angle_from_the_leaving_atom": 85}]}, {"point": "the products' complex", "molecules": "TiH₆O₅F₂ + TiH₆O₅", "free_energy_at_25_C_kJ_per_mol": {"ωB97M-V": -40.4, "PBE0-D3(BJ)": -22.5, "r²SCAN-D4": -52.6, "LC-ωPBE-D3(BJ)": -29.7, "ωB97M-V in C-PCM": -48.0}, "energy_without_thermal_terms_by_ωB97M-V_kJ_per_mol": -114.9, "centre": "Ti6", "centre's_charge": 1.49, "centre's_neighbours": [{"atoms": "Ti6–O5", "group": "OH(Ti), which leaves", "length_ang": 6.384, "bond_order": 0, "charge": -0.79, "hydrogen_bonds_accepted": 0}, {"atoms": "Ti6–O7", "group": "OH₂", "length_ang": 2.174, "bond_order": 0.3, "charge": -0.69, "hydrogen_bonds_accepted": 0}, {"atoms": "Ti6–F8", "group": "F", "length_ang": 1.852, "bond_order": 0.68, "charge": -0.57, "hydrogen_bonds_accepted": 0}, {"atoms": "Ti6–F9", "group": "F", "length_ang": 1.897, "bond_order": 0.56, "charge": -0.57, "hydrogen_bonds_accepted": 1}, {"atoms": "Ti6–O10", "group": "O(O)", "length_ang": 1.867, "bond_order": 0.85, "charge": -0.43, "hydrogen_bonds_accepted": 0}, {"atoms": "Ti6–O11", "group": "O(O)", "length_ang": 1.867, "bond_order": 0.84, "charge": -0.43, "hydrogen_bonds_accepted": 0}, {"atoms": "Ti6–O13", "group": "OH₂", "length_ang": 2.209, "bond_order": 0.28, "charge": -0.72, "hydrogen_bonds_accepted": 0}, {"atoms": "Ti6–O14", "group": "OH₂", "length_ang": 2.117, "bond_order": 0.36, "charge": -0.7, "hydrogen_bonds_accepted": 0}]}], "barrier": {"at_25_C_kJ_per_mol": {"ωB97M-V": 38.3, "PBE0-D3(BJ)": 44.6, "r²SCAN-D4": 41.6, "LC-ωPBE-D3(BJ)": 37.2, "ωB97M-V in C-PCM": 41.9}, "range_over_the_methods_kJ_per_mol": 7.4, "that_range_as_percent_of_ωB97M-V's_barrier": 19, "by_ωB97M-V_it_runs": "from intermediate 3 to saddle 4", "its_parts_by_ωB97M-V_kJ_per_mol": {"energy_in_a_vacuum": 53.8, "the_continuum": -12.9, "zero_point_energy": -1.6, "thermal_enthalpy": -0.2, "minus_T_times_entropy": -0.8}, "the_same_rise_by_the_structures'_B3LYP-D4_kJ_per_mol": 44.5}, "rates": [{"celsius": 25, "barrier_by_ωB97M-V_kJ_per_mol": 38.3, "log10_of_the_rate_per_second_with_1_mol_per_L_of_etchant": {"ωB97M-V": 6.1, "PBE0-D3(BJ)": 5.0, "r²SCAN-D4": 5.5, "LC-ωPBE-D3(BJ)": 6.3, "ωB97M-V in C-PCM": 5.5}}, {"celsius": 80, "barrier_by_ωB97M-V_kJ_per_mol": 38.1, "log10_of_the_rate_per_second_with_1_mol_per_L_of_etchant": {"ωB97M-V": 7.2, "PBE0-D3(BJ)": 6.3, "r²SCAN-D4": 6.7, "LC-ωPBE-D3(BJ)": 7.4, "ωB97M-V in C-PCM": 6.7}}], "ways_into_side_wells": [{"from": "intermediate 3", "to": "an intermediate with the bond whole, and a new group other than water on the metal", "point": "saddle 5", "what": "Between the two ends of its descents, H25 moves from O14 to O5.", "unstable_mode_per_cm": "466i", "that_mode_mostly_changes": ["O14–H25", "O5–H25"], "free_energy_at_25_C_kJ_per_mol": {"ωB97M-V": -3.9, "PBE0-D3(BJ)": -8.6, "r²SCAN-D4": -28.7, "LC-ωPBE-D3(BJ)": -1.7, "ωB97M-V in C-PCM": 1.6}, "energy_without_thermal_terms_by_ωB97M-V_kJ_per_mol": -68.2, "centre": "Ti6", "centre's_charge": 1.53, "centre's_neighbours": [{"atoms": "Ti6–O5", "group": "OH(Ti), which leaves", "length_ang": 2.008, "bond_order": 0.49, "charge": -0.78, "hydrogen_bonds_accepted": 0}, {"atoms": "Ti6–O7", "group": "OH₂", "length_ang": 2.121, "bond_order": 0.33, "charge": -0.71, "hydrogen_bonds_accepted": 0, "angle_from_the_leaving_atom": 80}, {"atoms": "Ti6–F8", "group": "F", "length_ang": 1.911, "bond_order": 0.55, "charge": -0.59, "hydrogen_bonds_accepted": 1, "angle_from_the_leaving_atom": 86}, {"atoms": "Ti6–F9", "group": "F", "length_ang": 1.838, "bond_order": 0.72, "charge": -0.55, "hydrogen_bonds_accepted": 0, "angle_from_the_leaving_atom": 151}, {"atoms": "Ti6–O10", "group": "O(O)", "length_ang": 1.853, "bond_order": 0.84, "charge": -0.44, "hydrogen_bonds_accepted": 0, "angle_from_the_leaving_atom": 99}, {"atoms": "Ti6–O11", "group": "O(O)", "length_ang": 1.845, "bond_order": 0.87, "charge": -0.43, "hydrogen_bonds_accepted": 0, "angle_from_the_leaving_atom": 103}], "other_changing_bonds": [{"atoms": "O5–H25", "length_ang": 1.144, "bond_order": 0.48}, {"atoms": "O14–H25", "length_ang": 1.293, "bond_order": 0.34}]}], "net_reaction": {"about": "That bond's reaction with the neutral reagent, between separate molecules in the continuum with no explicit water, each at 1 mol/L but for water, which is pure. Against eight measured equilibria, ωB97M-V's net reactions are 28 kJ/mol (109%) too favourable for the four in which HF replaces a borate's OH, and 6 (47%) off on average for the rest.", "smiles": "OO + [OH][Ti]([OH])([OH])[O][Ti]([OH])([F])[F] >> O[O][Ti]([OH])([F])[F] + [OH][Ti]([OH])([OH])[OH]", "free_energy_at_25_C_kJ_per_mol": {"ωB97M-V": 10.4, "PBE0-D3(BJ)": 13.9, "r²SCAN-D4": 2.4, "LC-ωPBE-D3(BJ)": 14.5, "CCSD(T)": 14.2, "ωB97M-V in C-PCM": 6.5}, "energy_without_thermal_terms_by_ωB97M-V_kJ_per_mol": 25.8}, "other_saddles_or_held_points": {"about": "These are the structures' own B3LYP-D4 energies, with no thermal terms, above the reactants' complex. None is on the paths above.", "list": [{"between": ["the products' complex", "an intermediate with the bond whole, and a new group other than water on the metal"], "is_a_saddle": true, "energy_kJ_per_mol": 16.5, "changing_bonds_ang": ["O–Ti 3.06"]}, {"between": ["an intermediate with the bond whole, and a new group other than water on the metal", "an intermediate with the bond whole, and a new group other than water on the metal"], "is_a_saddle": true, "energy_kJ_per_mol": 38.2, "changing_bonds_ang": ["O–H 1.26", "O–H 1.16"]}, {"between": ["intermediate 2", "an intermediate with the bond whole, and a new group other than water on the metal"], "is_a_saddle": true, "energy_kJ_per_mol": 46.0, "changing_bonds_ang": ["O–H 1.23", "O–H 1.19"]}, {"between": ["the products' complex", "a side reaction's product"], "is_a_saddle": true, "energy_kJ_per_mol": 46.8, "changing_bonds_ang": ["Ti–O 3.39", "O–Ti 2.87"]}, {"between": ["the products' complex", "an intermediate with the bond whole, and a new group other than water on the metal"], "is_a_saddle": true, "energy_kJ_per_mol": 59.8, "changing_bonds_ang": ["O–Ti 2.84"]}]}, "starts_in_the_search": 8256, "series": ["M(OH)F₂–OM(OH)₃, in which what changes is the element M", "Ti(OH)F₂–OTi(OH)₃ with each etchant"], "structures_ang": {"the separate cluster": ["O -1.329 0.663 -0.876", "Ti 0.437 0.256 -1.045", "O 1.435 1.741 -1.261", "O 0.717 -0.913 -2.389", "O 0.864 -0.545 0.577", "Ti 0.050 -0.851 2.113", "O -1.628 -0.264 1.860", "F 0.044 -2.614 2.494", "F 0.844 0.078 3.441", "H -2.013 0.454 -1.534", "H 1.149 2.666 -1.187", "H 1.280 -0.780 -3.170", "H -1.849 0.110 0.977"], "the reactants' complex": ["O 0.597 0.535 -2.167", "Ti -0.041 1.493 -0.685", "O -1.834 1.309 -0.158", "O 2.163 -1.256 -1.030", "O 0.647 0.370 0.527", "Ti 1.432 -1.232 1.026", "O 0.576 -1.339 2.669", "F 3.039 -0.554 1.564", "F 2.027 -2.996 0.978", "O -2.035 -0.541 2.556", "O -2.409 -0.855 1.199", "O 0.770 3.082 -0.243", "O -0.877 2.819 -2.343", "O -0.325 -2.145 0.087", "H 0.707 0.939 -3.041", "H -2.545 1.794 -0.605", "H 2.189 -2.118 -1.471", "H 1.635 -0.639 -1.616", "H -1.082 -0.826 2.603", "H -2.257 0.012 0.708", "H 1.335 3.128 0.545", "H 0.646 -2.142 3.210", "H -1.504 2.397 -2.953", "H -1.314 3.634 -2.044", "H -0.377 -3.105 0.216", "H -1.162 -1.765 0.468"], "saddle 1": ["O 1.411 2.573 0.248", "Ti 0.277 1.406 -0.616", "O -0.964 2.583 -1.299", "O -0.521 -0.063 -2.067", "O -0.565 0.624 0.732", "Ti -0.655 -0.491 2.248", "O 0.370 0.518 3.361", "F -2.439 -0.096 2.493", "F -0.846 -1.929 3.433", "O -1.113 -2.369 -0.754", "O -2.285 -1.985 -0.011", "O 1.740 -0.196 -0.470", "O 1.530 1.819 -2.424", "O 0.464 -1.717 1.211", "H 1.993 -0.649 -1.289", "H -1.909 2.373 -1.350", "H -1.310 0.244 -2.540", "H -0.765 -0.936 -1.660", "H 0.734 1.362 3.044", "H -2.641 -2.842 0.285", "H 1.840 2.332 1.084", "H 1.387 -0.896 0.158", "H 2.491 1.817 -2.283", "H 1.374 1.235 -3.185", "H -0.398 -2.238 -0.052", "H 0.799 -2.482 1.704"], "intermediate 1": ["O 2.177 2.395 0.878", "Ti 1.258 1.457 -0.404", "O -0.479 2.172 -0.175", "O 0.439 0.060 -1.953", "O 0.812 -0.062 0.745", "Ti -0.324 -1.284 1.234", "O -0.965 -1.702 -0.544", "F -0.585 -0.846 3.017", "F 0.701 -2.767 1.485", "O -2.911 0.018 -0.160", "O -2.005 0.380 0.897", "O 3.028 0.146 -0.784", "O -2.261 -2.529 1.747", "O 1.828 2.405 -1.865", "H 2.091 2.185 1.821", "H 3.219 -0.467 -0.056", "H -0.115 0.494 -2.620", "H -1.243 -2.603 -0.769", "H -0.119 -0.665 -1.556", "H -1.477 1.149 0.489", "H -0.868 2.701 -0.888", "H 3.859 0.615 -0.962", "H -2.589 -2.347 2.643", "H -3.001 -2.318 1.155", "H -2.380 -0.709 -0.590", "H 1.912 2.121 -2.787"], "saddle 2": ["O 2.296 2.128 1.069", "Ti 1.552 1.015 -0.187", "O -0.275 1.841 -0.085", "O 0.527 -0.095 -1.849", "O 0.974 -0.351 0.932", "Ti -0.399 -1.403 1.356", "O -1.023 -1.739 -0.452", "F -0.465 -1.080 3.185", "F 0.413 -3.042 1.502", "O -2.788 0.077 0.191", "O -1.688 0.284 1.095", "O 3.108 0.334 -0.872", "O -2.340 -2.438 1.878", "O 1.781 2.522 -1.782", "H 1.752 2.567 1.742", "H 3.329 0.068 -1.777", "H -0.087 -0.779 -1.453", "H -1.263 -2.634 -0.734", "H 1.134 -0.588 -2.422", "H -1.031 1.093 0.533", "H -0.738 2.104 -0.894", "H 2.360 2.277 -2.522", "H -2.634 -2.262 2.787", "H -3.092 -2.199 1.311", "H -2.408 -0.648 -0.373", "H 1.003 2.946 -2.179"], "intermediate 2": ["O 1.849 -0.475 2.049", "Ti 0.232 -0.237 1.159", "O 0.056 1.650 1.173", "O -1.681 -0.553 0.771", "O 0.735 -0.271 -0.552", "Ti 0.063 0.075 -2.278", "O 1.975 1.201 -2.652", "F -0.556 0.978 -3.791", "F 1.104 -1.170 -3.199", "O -1.239 -1.300 -2.274", "O -1.880 -0.174 -1.639", "O -0.236 2.084 -1.413", "O 0.137 -2.450 1.361", "O -0.610 -0.293 3.256", "H -0.426 2.087 1.891", "H 1.962 -1.026 2.838", "H -1.872 -0.392 -0.565", "H 2.781 0.674 -2.530", "H 2.076 1.979 -2.080", "H -1.084 2.489 -1.652", "H -0.203 2.058 -0.412", "H -2.177 -1.291 1.154", "H -1.506 0.063 3.373", "H -0.426 -2.911 0.718", "H 0.995 -2.904 1.341", "H -0.069 0.109 3.954"], "saddle 3": ["O 0.240 -2.291 1.171", "Ti 1.459 -0.866 0.807", "O 2.192 -0.595 2.470", "O 2.465 0.904 -0.057", "O 0.041 0.411 0.959", "Ti -1.012 1.583 0.176", "O 2.872 -1.837 0.123", "F -1.867 2.299 1.653", "F 0.402 2.612 -0.528", "O -1.421 0.644 -1.455", "O -2.420 0.326 -0.434", "O -2.094 -1.986 0.222", "O 0.735 -0.997 -1.348", "O -2.310 3.218 -0.811", "H 0.571 -3.198 1.079", "H 1.693 -0.141 3.167", "H 3.029 0.746 -0.830", "H -2.181 -2.550 -0.565", "H 1.835 1.616 -0.309", "H -1.139 -2.136 0.601", "H -2.230 -0.888 -0.099", "H 0.568 -1.910 -1.628", "H -2.086 3.433 -1.731", "H -0.119 -0.510 -1.480", "H 3.124 -1.958 -0.804", "H -2.349 4.070 -0.349"], "intermediate 3": ["O 2.443 0.679 1.440", "Ti 0.721 0.560 0.799", "O 0.361 2.320 0.223", "O -1.416 0.144 0.676", "O 0.974 -0.111 -0.806", "Ti 0.115 -0.358 -2.493", "O -0.043 1.256 2.792", "F -0.044 0.081 -4.287", "F 1.390 -1.655 -2.942", "O -1.146 -1.701 -2.151", "O -1.702 -0.373 -1.922", "O 0.074 1.786 -2.351", "O -0.880 -2.981 0.288", "O 0.513 -1.325 1.783", "H -0.157 2.954 0.741", "H 2.637 0.974 2.344", "H -1.670 -0.041 -0.272", "H -0.024 0.584 3.493", "H 0.400 2.036 3.162", "H -0.600 2.272 -2.850", "H 0.087 2.144 -1.416", "H -1.990 0.862 0.984", "H 1.361 -1.741 2.006", "H -0.965 -2.544 -0.595", "H -0.433 -3.823 0.112", "H -0.007 -2.000 1.242"], "saddle 4": ["O 0.378 1.571 1.027", "Ti -1.130 0.518 0.480", "O -2.011 2.700 -0.234", "O -2.942 0.005 -0.688", "O -0.476 -1.018 0.621", "Ti 2.278 -1.564 0.016", "O 0.805 -3.121 -0.111", "F 2.134 -1.715 1.837", "F 1.519 -1.016 -1.609", "O 3.464 -2.890 -0.483", "O 4.092 -1.594 -0.327", "O -0.497 0.691 -1.614", "O -2.271 0.635 1.967", "O 2.595 0.484 0.399", "H 0.316 2.538 1.039", "H -2.965 2.672 -0.406", "H -2.769 -0.386 -1.560", "H 0.036 -2.572 0.212", "H 0.910 -3.863 0.507", "H -0.254 1.582 -1.911", "H 0.296 0.118 -1.745", "H -2.797 1.445 2.065", "H 3.011 0.985 -0.319", "H -3.563 -0.593 -0.241", "H -1.894 3.400 0.427", "H 1.734 0.987 0.652"], "the products' complex": ["O -3.340 1.972 -0.391", "Ti -1.640 1.713 -1.003", "O -0.751 2.067 0.618", "O -1.756 -0.113 -1.368", "O -1.653 3.037 -2.266", "Ti 1.568 -1.427 0.968", "O 1.071 -3.398 0.196", "F 1.054 -2.002 2.651", "F 1.466 -0.854 -0.838", "O 3.258 -2.216 0.893", "O 3.303 -0.854 1.351", "O 0.431 1.384 -1.743", "O -0.627 -1.402 0.723", "O 1.170 0.565 1.562", "H -3.814 1.405 0.237", "H -1.300 2.361 1.362", "H -1.323 -0.488 -2.152", "H 0.136 -3.626 0.329", "H 1.589 -4.152 0.522", "H 0.866 0.567 -1.393", "H 1.057 2.112 -1.601", "H -1.137 -1.152 1.508", "H 1.937 1.155 1.616", "H -1.045 -0.935 -0.049", "H -0.935 3.173 -2.903", "H 0.415 1.108 1.170"], "saddle 5": ["O 0.292 0.159 2.909", "Ti -0.596 -0.666 1.534", "O 0.343 -2.176 1.078", "O -2.326 -0.955 1.876", "O -0.601 0.456 0.066", "Ti -1.926 0.729 -1.418", "O -0.680 -0.733 -2.318", "F -3.277 0.607 -0.072", "F -3.123 0.058 -2.642", "O -1.045 2.070 -2.346", "O -2.113 2.563 -1.483", "O 2.651 1.298 1.993", "O 1.677 -1.442 -1.271", "O 1.664 1.158 -0.484", "H -0.168 0.637 3.620", "H -0.075 -3.048 0.977", "H -2.937 -0.456 1.278", "H 0.236 -0.973 -2.002", "H -0.714 -0.870 -3.277", "H 1.845 0.947 2.438", "H 2.761 2.199 2.333", "H 1.976 0.296 -0.846", "H 2.113 1.261 0.404", "H 2.237 -2.103 -1.706", "H 0.443 0.838 -0.203", "H 1.343 -1.853 -0.440"]}, "run_times": ["search by a learned potential (OrbMol-v2) plus a model of solvation (26 atoms): 711 s on 32 vCPUs (AMD EPYC).", "convergence of saddles, with the descents to their ends, by B3LYP-D4 in C-PCM water, in PySCF, 23 runs (26 atoms): 337 to 2,370 s each on 16 vCPUs (AMD EPYC, Intel Xeon).", "relaxation of the lowest candidates by B3LYP-D4 in C-PCM water, in PySCF, 15 runs (26 atoms): 85 to 1,042 s each on 16 vCPUs (AMD EPYC, Intel Xeon).", "search by a learned potential (OrbMol-v2) plus a model of solvation, 5 runs (13 to 26 atoms): 121 to 2,540 s each on 16 vCPUs (AMD EPYC, Intel Xeon).", "vibrations by B3LYP-D4 in C-PCM water, in PySCF, 12 runs (26 atoms): 789 to 1,248 s each on 32 vCPUs (AMD EPYC, Intel Xeon).", "def2-TZVPD single points in PySCF, in four functionals in SMD water, and in ωB97M-V also in C-PCM and a vacuum, 25 runs (26 atoms): 690 to 1,752 s each on 8 vCPUs (AMD EPYC, Intel Xeon).", "relaxation of the lowest candidates by B3LYP-D4 in C-PCM water, in PySCF (13 atoms): 466 s on 8 vCPUs (AMD EPYC).", "vibrations by B3LYP-D4 in C-PCM water, in PySCF (13 atoms): 248 s on 16 vCPUs (AMD EPYC).", "relaxation of the lowest candidates by B3LYP-D4 in C-PCM water, in PySCF, 4 runs (4 to 13 atoms): 19 to 166 s each on 4 vCPUs (AMD EPYC).", "vibrations by B3LYP-D4 in C-PCM water, in PySCF, 4 runs (4 to 13 atoms): 13 to 184 s each on 4 vCPUs (AMD EPYC, Intel Xeon).", "search by a learned potential (OrbMol-v2) plus a model of solvation, 3 runs (4 to 9 atoms): 60 to 205 s each on 4 vCPUs (AMD EPYC, Intel Xeon).", "def2-TZVPD single points in PySCF, in four functionals in SMD water, and in ωB97M-V also in C-PCM and a vacuum, 5 runs (4 to 13 atoms): 22 to 519 s each on 4 vCPUs (AMD EPYC, Intel Xeon)."]}